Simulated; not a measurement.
{"formula": "SrCuSb", "space_group": "P6_3/mmc", "property": "surface energy and work function", "of": {"face": "(0 0 0 1)", "termination": "half a plane of Sr, with CuSb at 2.20 Å beneath it as cut"}, "method": {"name": "r²SCAN+rVV10 on a slab", "program": "dft", "known_error": "In our r²SCAN tests, work functions were 0.2 eV too low on average and up to 0.7 (37 faces of 16 crystals), and five elements' mean surface energies within 21% of measurement; compounds' are untested."}, "notes": ["Those differ slightly, which adds to the error of any difference between the runs, and can by itself fail a check.", "The surface stress is rough: in our test on one face of a metal, it went from 0.8 to 1.9 N/m with the mesh and the thickness.", "The cut leaves half of one plane on each side, and a face that ends in a whole plane can have very different values.", "The cut breaks 17.2 Sr–Cu (3.40 Å) and 17.2 Sr–Sb (3.40 Å) bonds per nm², for the two new faces together.", "The slab is bare and stoichiometric. A learned potential (PET-OMat) chose its cut and starting positions, from which r²SCAN+rVV10 relaxed it. A reconstruction may have been missed, and no other thickness was tried.", "The values leave out spin–orbit coupling."], "caution": "The crystal's structure or ground state is in some doubt; see the notes after the results.", "values": {"surface_energy_J_per_m2": 1.08, "work_function_eV": 1.9, "tensile_surface_stress_averaged_over_directions_N_per_m": 0.1, "outer_atoms_move_out_from_slab_middle_A": {"Sr": -0.35}}, "structure": {"cell": {"a": 4.494, "c": 8.806}, "sites": [["Sr", "2a", 0, 0, 0], ["Cu", "2c", "1/3", "2/3", 0.25], ["Sb", "2d", "1/3", "2/3", 0.75]], "relaxed_in": "r²SCAN+rVV10", "starting_structure": "a calculated one from the Materials Project", "slab": {"atoms": 24, "thickness_A": 17.6, "surface_cell": {"a": 4.49, "b": 7.78, "gamma": 90.0}}}, "ground_state": {"method": "r²SCAN+rVV10", "program": "dft", "energy_above_hull_meV_per_atom": 0, "magnetic_order": "none"}, "notes_on_the_results": {"notes": ["The remaining notes are on the crystal's structure and ground state.", "In r²SCAN+rVV10, a gap as narrow as this crystal's is often half the real one, or less."]}, "run_times": {"this_property": ["The learned potential PET-OMat, first guess at the structure, which DFT may not use (6 atoms): 7 s on 4 vCPUs (AMD EPYC).", "The learned potential PET-OMat, screening and relaxations of candidate slabs, 4 runs (at most 128 atoms): from 25 s (1 face) to 3.6 min (13 faces) on 16 vCPUs (AMD EPYC), summing to 5.0 min.", "r²SCAN+rVV10 relaxation in a fixed cell, 3 runs (cell with vacuum): from 41 s (24 atoms, 45 k-points, 4 steps) to 66 s (30 atoms, 36 k-points, 5 steps) on 16 vCPUs (AMD EPYC), summing to 2.5 min.", "r²SCAN+rVV10 single point, 3 runs: from 26 s (12 atoms, 728 k-points) to 50 s (30 atoms, 65 k-points, cell with vacuum) on 16 vCPUs (AMD EPYC), summing to 2.0 min.", "r²SCAN+rVV10 single point, 2 runs (6 atoms): 74 s (1,547 k-points) and 1.9 min (1,495 k-points) on 4 vCPUs (AMD EPYC).", "r²SCAN+rVV10 single point (24 atoms, 91 k-points, cell with vacuum): 1.8 min on 16 vCPUs (AMD EPYC).", "r²SCAN+rVV10 single point with band energies (24 atoms, 91 k-points, bands at 26 k-points, cell with vacuum): 68 s on 16 vCPUs (AMD EPYC).", "Together these used 3.5 vCPU-hours.", "These runs were for 3 cuts of its faces together."]}}